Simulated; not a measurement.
{"compound": "W(C6H9)(C5H5)(CO)2", "formula": "C13H14O2W", "g_per_mol": 386.1, "ligands_with_charges_guessed_from_their_bond_lengths": {"C6H9": "C1=CCCC[CH-]1, bound by 3 C in the start", "C5H5": "c1cc[cH-]c1, bound by 5 C in the start", "CO": "[C-]#[O+], bound by 1 C in the start"}, "crystal": "This packing is hypothetical. The start is the measured structure of Cr(C6H9)(C5H5)(CO)2 (at 193 K, 2004, doi:10.1021/om030690q; COD 4062529), with its Cr replaced by W. A real crystal of the compound, if there is one, may pack or join in another way, which would probably make it less volatile. As it's used here, it's in P2_1/c and is made of molecules, with 4 C13H14O2W in a primitive cell.", "method": "Plane-wave PAW DFT in VASP 6.6.1, at 520 eV, without spin–orbit coupling. rev-vdW-DF2 relaxed the crystal, with its cell and in its starting symmetry unless a mode at Γ proved clearly unstable, and the free molecule. r²SCAN-D4, r²SCAN+rVV10 and, in all but the dearest crystals, PBE0-D4 are single points on those structures. The compound is taken to stay this crystal and to evaporate whole: melting, other crystal forms, the loss of a ligand and decomposition weren't calculated, so a value doesn't show that it can be sublimed. Each molecule is in a cube that keeps it over 9 Å from its images, with a dipole correction. The crystal's k-mesh is 2×2×2 for its energies, in a primitive cell of 7.5×12.0×13.3 Å, and repeats over at least 10.5 Å for its relaxation. PBE0's exact exchange is cut off at 7 Å in both phases. No larger or smaller molecule was tried in the vapour. Its vibrations weren't calculated, so it has no vapour pressure, and the crystal's stability is untested.", "known_errors": ["In a check against measurements, rev-vdW-DF2 met our marks for enthalpies and temperatures, but missed our mark for changes between like compounds. They're mostly halides, carbonyls, cyclopentadienyls and β-diketonates, with no amide or alkoxide. Some vibrations, single points and gases' shapes were redone after its first scores.", "On 69 measured crystals the enthalpy's mean error was 13% in rev-vdW-DF2, 13% in r²SCAN-D4, 19% in r²SCAN+rVV10 and 11% in PBE0-D4, with biases of +8%, +3%, +17% and +3%. Part of that is the measurements', as two of one compound differ by 13% on average, in the 39 that have several. In rev-vdW-DF2 the change between 92 like pairs was off by 14 kJ/mol (81% of its mean size), with the right sign in 40 of the 53 changes of 10 kJ/mol or more.", "On 29, the kelvins at which a measured pressure is reached were off by 8%, 12%, 8% and 12%, in that order of methods, and the pressures by a mean 1.0, 1.6, 1.0 and 1.7 powers of ten. For the 16 metal-organics, hypothetical packings included, log10 of the calculated pressure over the measured one averaged +1.2, +1.9, +0.1 and +2.4, and 9 M(acac)3's entropies of sublimation were 12 to 20% too high, which r²SCAN+rVV10's high enthalpies offset.", "Hypothetical packings were off by 24% in 25 enthalpies and 15% in 6 temperatures, in rev-vdW-DF2. The worst temperature, ZrBr4's, was off by -44%.", "A second DFT program, our DFT code, repeated 44 early crystals' static energies on the same structures. It differed by a mean 1.5% in r²SCAN+rVV10, but was always lower in rev-vdW-DF2: by 4 to 7% for compounds with carbon, and by up to 18% for halides.", "In small crystals, 680 eV (six tested) or finer grids (five) moved the static energies by 0.6% at most. Another 3 Å on the least vacuum and the mesh's least repeat (eleven) moved them by up to 0.3%, or 2% in SbI3. A larger cell for the vibrations moved six crystals' entropies by up to 1.6%, and their lowest optical modes by up to 7%, but in 39 whose first cell had forces of over 0.04 eV/Å it moved the entropy by up to 6%, and in 17 of those a low mode by 10 to 58%. ", "For a random 30 early molecules of over 35 atoms, a longer search of the gas's shapes, from another seed, gained at most 0.6 kJ/mol (0.3% of the static energy). "], "spin": {"net_unpaired_electrons": "0", "about": "No other spin of the crystal's own molecule was calculated."}, "sublimation": [{"change": "W(C6H9)(C5H5)(CO)2, crystal → W(C6H9)(C5H5)(CO)2, gas", "static_energy_kJ_per_mol": {"rev-vdW-DF2": 113.7, "r²SCAN-D4": 103.8, "r²SCAN+rVV10": 118.9, "PBE0-D4": 103.8, "range": "15.1 kJ/mol, 14% of their mean size"}, "enthalpy_at_298_K_kJ_per_mol_guessed_as_2RT_less": {"rev-vdW-DF2": 108.8, "r²SCAN-D4": 98.8, "r²SCAN+rVV10": 113.9, "PBE0-D4": 98.9, "range": "15.1 kJ/mol, 14% of their mean size"}}], "parts_of_the_first_static_energy_kJ_per_mol": {"parting_the_rigid_molecules_in_rev-vdW-DF2": 115.5, "their_relaxing_in_the_gas_in_rev-vdW-DF2": -1.7, "the_D4_term_of_r²SCAN-D4": 60.9, "the_D4_term_of_PBE0-D4": 102.2}, "in_rev-vdW-DF2": {"mean_bonds_Å": {"relaxed_crystal": {"W–C": 2.263}, "gas": {"W–C": 2.265}}, "crystal": {"density_g_per_cm3": 2.26, "short_contacts_between_molecules_Å": {"C···H": 2.59, "O···H": 2.38, "O···C": 3.13, "W···C": 4.28}, "space_group": "P2_1/c", "hall_symbol": "-P 2ybc", "cell_Å_and_degrees": [13.287, 7.486, 12.046, 90.0, 108.698, 90.0], "fractional_sites": "W 0.8009 0.1899 0.7547; O 0.8928 0.8740 0.9263; O 0.7697 0.9050 0.5566; C 0.8562 0.9911 0.8597; C 0.7820 0.0117 0.6325; C 0.6181 0.8527 0.7584; C 0.5697 0.9631 0.6467; C 0.6390 0.9618 0.8714; C 0.6174 0.1485 0.6523; C 0.6834 0.1468 0.8642; C 0.6404 0.2483 0.7589; C 0.9645 0.3101 0.7636; C 0.8883 0.3844 0.6618; C 0.9405 0.3744 0.8644; C 0.8172 0.4930 0.6993; C 0.8493 0.4866 0.8244; H 0.6941 0.7962 0.7567; H 0.5656 0.7388 0.7593; H 0.5772 0.8889 0.5705; H 0.4831 0.9808 0.6300; H 0.5633 0.9800 0.8912; H 0.6921 0.8853 0.9453; H 0.5896 0.2250 0.5704; H 0.7075 0.2226 0.9465; H 0.6285 0.3929 0.7595; H 0.0309 0.2243 0.7649; H 0.8868 0.3649 0.5718; H 0.9854 0.3431 0.9550; H 0.7506 0.5689 0.6424; H 0.8112 0.5549 0.8801"}, "gas": {"W(C6H9)(C5H5)(CO)2": {"search": "The learned potential OrbMol-v2 relaxed 32 shaken starts, with any groups turned, and no other isomer tried. DFT relaxed the shape that it has in the crystal's start, and the potential's lowest. They ended within 0.3 kJ/mol. One ring was then turned halfway to its next atom and it was relaxed again, which gained under 0.3 kJ/mol, if anything.", "ligand_atoms_at_bonding_distance": "W has 10 C", "dipole_D": 4.84, "structure_Å": "W -0.215 0.174 0.164; O -0.038 -2.791 1.127; O 2.676 0.391 1.321; C -0.085 -1.675 0.752; C 1.591 0.291 0.872; C 2.187 -1.774 -1.510; C 2.463 -0.303 -1.849; C 0.802 -2.249 -1.968; C 1.268 0.605 -1.624; C -0.297 -1.229 -1.736; C -0.029 0.148 -2.018; C -1.353 1.033 1.995; C -0.834 2.157 1.275; C -2.336 0.397 1.168; C -1.488 2.208 0.013; C -2.414 1.123 -0.053; H 2.270 -1.911 -0.422; H 2.965 -2.410 -1.964; H 3.334 0.054 -1.276; H 2.738 -0.211 -2.920; H 0.820 -2.459 -3.057; H 0.555 -3.203 -1.475; H 1.473 1.675 -1.751; H -1.310 -1.587 -1.950; H -0.770 0.808 -2.477; H -1.076 0.734 3.003; H -0.086 2.858 1.636; H -2.929 -0.474 1.433; H -1.308 2.942 -0.769; H -3.062 0.887 -0.895"}}}, "run_times": ["r²SCAN single point on a molecule, to choose its spin, in VASP (30 atoms): 60 s on 16 vCPUs (AMD EPYC).", "rev-vdW-DF2 relaxation of a crystal and its cell in VASP (120 atoms): 1,837 s on 16 vCPUs (AMD EPYC).", "single points on a crystal, up to r²SCAN+rVV10, in VASP (120 atoms): 536 s on 16 vCPUs (Intel Xeon).", "single points on a crystal, up to PBE0, in VASP (120 atoms): 8,877 s on 16 vCPUs (AMD EPYC).", "rev-vdW-DF2 single point on a molecule in its crystal's shape, in VASP (30 atoms): 85 s on 16 vCPUs (AMD EPYC).", "a search of a molecule's shapes, with the learned potential OrbMol-v2 (30 atoms): 125 s on 8 vCPUs (AMD EPYC).", "rev-vdW-DF2 relaxation of a molecule in VASP, 3 runs (30 atoms): 578 to 1,102 s each on 16 vCPUs (AMD EPYC).", "single points on a molecule, up to r²SCAN+rVV10, in VASP (30 atoms): 415 s on 16 vCPUs (AMD EPYC).", "single points on a molecule, up to PBE0, in VASP (30 atoms): 247 s on 16 vCPUs (AMD EPYC)."]}